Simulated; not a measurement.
{"formula": "AgBi2InS5", "space_group": "Cmc2_1", "property": "point defect", "of": {"defect": "Ag on Bi's site", "site": ["Bi", "4a", 0, 0.347, 0.2778]}, "method": {"name": "r²SCAN supercell at one k-point, searched from several starting structures in PBEsol, corrected for its size, and set against HSE06's band edges", "program": "VASP 6.6.1, with our DFT code for the band edges and the permittivity, and pydefect 0.10.1 for the correction"}, "notes": ["The remaining notes are on the crystal's structure and ground state.", "r²SCAN puts Cu's and Ag's filled d levels too high, so such a compound's gap is typically 0.6 to 1.1 eV too narrow, and can close.", "With spin–orbit coupling a gap in r²SCAN is usually too narrow, so it needn't be nearer the real one than the gap without."], "caution": "Some of these results are doubtful; see the notes after them.", "values": {"host_band_gap_eV": 1.86, "stable_charges": [0, -2], "further_charges_may_be_stable": true, "transition_levels": [{"charges": "0/-2", "above_valence_band_eV": 0.52, "below_conduction_band_eV": 1.34}], "formation_energy_with_fermi_level_at_valence_band_top_eV": {"0": 1.2, "-2": 2.23, "-4": 6.23}, "formation_energy_with_fermi_level_in_mid_gap_eV": 0.37, "growth_for_these_energies": {"favours_the_defect": "most", "chemical_potentials_from_elements_at_0_K_eV": {"Ag": -0.24, "Bi": -1.07}, "in_equilibrium_with": ["the phases into which the crystal would decompose, in its place", "elemental S", "solid Bi₂S₃ from the Materials Project", "solid AgBi₃S₅ from the Materials Project"]}, "opposite_growth": {"chemical_potentials_from_elements_at_0_K_eV": {"Ag": 0.0, "Bi": -0.04}, "in_equilibrium_with": ["the phases into which the crystal would decompose, in its place", "elemental Ag", "solid Bi₂S₃ from the Materials Project", "solid AgInS₂ from the Materials Project", "solid AgIn₅S₈ from the Materials Project"], "adds_to_formation_energy_eV": 0.79}}, "structure": {"cell": {"a": 3.923, "b": 17.691, "c": 12.714}, "sites": [["Ag", "4a", 0, 0.0124, 0], ["Bi", "4a", 0, 0.347, 0.2778], ["Bi", "4a", 0, 0.4047, 0.7338], ["In", "4a", 0, 0.2937, 0.9828], ["S", "4a", 0, 0.0033, 0.6972], ["S", "4a", 0, 0.1453, 0.924], ["S", "4a", 0, 0.2064, 0.329], ["S", "4a", 0, 0.2192, 0.6136], ["S", "4a", 0, 0.4347, 0.9328]], "relaxed_in": "r²SCAN", "starting_structure": "a calculated one from the Alexandria database"}, "ground_state": {"method": "r²SCAN", "program": "our DFT code", "energy_above_hull_meV_per_atom": 46, "magnetic_order": "none"}, "notes_on_the_results": {"notes": ["Charges from 0 to −4 were calculated, in a supercell of 54 atoms whose images lie 10.6 Å apart. There, at one mean-value k-point, away from Γ, VASP relaxed 21 defect structures with PBEsol, and then, with r²SCAN, the best at each charge that the defect held. A relaxation stops, often at its first step in the second functional, once it is predicted to gain under 4 meV more in the first or 8 meV in the second, and that gain is counted. One that runs out of steps may have up to 50 meV left. The size correction (after Kumagai and Oba) uses a static permittivity of 16 to 84 by axis. Of two sites it is on the one that is lowest at a charge of −2, by 0.02 eV in PBEsol. Its other charges were started only there, and on another site its levels may differ.", "Aligned by the mean electrostatic potential, HSE06's valence-band top lies 0.47 eV below r²SCAN's, and its conduction-band bottom 0.09 eV above r²SCAN's, whose gap is 1.30 eV with the supercell's settings. These values leave out spin–orbit coupling, which narrows the ground state's gap by 0.33 eV. Unless it is said below, a deep level stays put while those edges move, so its depth changes by that edge's shift.", "The level (0/−2) is where those two charges cross, but the charge −1 may be stable between them, since its hole might trap itself in so polar a crystal, and no distortion that would trap it was calculated. The charge of 0 may not be stable at all, since the state at a charge of −1 may lie lower.", "At a charge of −2, it has 3 S at 2.49 to 2.64 Å, where Bi had 5 S at 2.57 to 3.09 Å (of which 2 S are now 3.68 to 3.86 Å away), and lies 0.8 Å off the site. At a charge of 0, it has 4 S at 2.51 to 2.67 Å, where Bi had 5 S at 2.57 to 3.09 Å (of which 2 S are now 3.29 to 4.28 Å away), and lies 1.5 Å off the site, and one S atom has moved 1.5 Å towards the defect's site, and two S have formed a bond of 2.08 Å.", "These energies put the crystal 46 meV per atom above its competing phases of other formulas, so it is taken as level with them, which narrows the chemical potentials' range or fixes them.", "Where Ag has a partly filled d or f shell, its levels are less sure, since r²SCAN misplaces such a shell. No run was made at a positive charge, since the search stops where PBEsol shows no level of the defect's own for more holes, so such a state isn't ruled out. Not every starting structure settled in the search for a distortion that traps a hole at a charge of −4, so a lower state at a charge of −3 may have been missed.", "These further numbers aren't settled. With a calculated band mass of 0.92 free-electron masses, a hydrogen-like model would bind the hole at a charge of −1 by roughly 0.06 eV.", "With the Fermi level less than 0.75 eV below the conduction-band bottom its energy is below zero, so it would form until it had pushed the Fermi level back.", "At a charge of −4, where it isn't stable, the last carriers may be the band's own, which only so small a cell holds near the defect. Only the nearest neighbours are listed, so longer bonds may be left out."], "on_the_method": {"known_error": "This sort of defect wasn't checked systematically, but donors' levels deeper than 0.1 eV were 0.4 eV from measured ones on average, and anion vacancies' 0.6 eV; formation energies were 0.5 eV off for Schottky and Frenkel pairs, nearly all in halides, and a like calculation of neutral oxygen vacancies was 0.8 eV off."}}, "run_times": {"this_property": ["Our DFT code, r²SCAN single point (18 atoms, 24 k-points): 15 s on 4 vCPUs (AMD EPYC).", "Our DFT code, HSE06 single point with band energies (18 atoms, 60 k-points, bands at 3 k-points): 4.1 min on 32 vCPUs (Intel Xeon).", "Our DFT code, r²SCAN single point with band energies (18 atoms, 81 k-points, bands at 4 k-points): 27 s on 4 vCPUs (AMD EPYC).", "Our DFT code, r²SCAN DFPT Γ-point phonons, permittivity and Born charges with their ground state (18 atoms, 81 k-points, further k-points of its own for the field's response): 2.9 min on 16 vCPUs (AMD EPYC).", "Our DFT code, r²SCAN DFPT Γ-point phonons with their ground state (18 atoms, 240 k-points): 4.5 min on 16 vCPUs (AMD EPYC).", "pydefect, finite-size charge corrections, 20 runs: 2 to 3 s each on 4 vCPUs (AMD EPYC), summing to 57 s.", "Its runs, timed or not, include those on the perfect crystal, and any on an element, but not those behind its hull of competing phases."]}}